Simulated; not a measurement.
{"formula": "ScCu", "space_group": "Pm-3m", "property": "relaxed structure and ground state", "method": {"name": "r²SCAN", "program": "ABINIT 10.8.3", "in_general": "The crystal is relaxed with density functional theory in ABINIT, a plane-wave PAW code, using r²SCAN, a meta-GGA functional, with spin. DFT starts from a learned potential's guess (PET-MAD or PET-OMat) where that lies near the starting structure, and from the starting structure too where the guess goes far. A few collinear magnetic orders are tried wherever a moment survives, and the relaxation keeps the starting symmetry unless such an order lowers it. All this is at 0 K, for perfectly ordered crystals, without zero-point energy, spin–orbit coupling, a Hubbard U or long-range dispersion forces. ABINIT's PAW files are the JTH set, which was made with PBE."}, "values": {"volume_Å3_per_atom": 16.99, "density_g_per_cm3": 5.3, "formation_energy_eV_per_atom": -0.275, "band_gap_eV": 0.0, "magnetic_order": "none"}, "structure": {"cell": {"a": 3.239}, "sites": [["Sc", "1a", 0, 0, 0], ["Cu", "1b", 0.5, 0.5, 0.5]], "relaxed_in": "r²SCAN", "starting_structure": "a measured one from the Crystallography Open Database", "before_relaxation": {"space_group": "Pm-3m", "cell": {"a": 3.256}, "sites": [["Sc", "1a", 0, 0, 0], ["Cu", "1b", 0.5, 0.5, 0.5]]}}, "measured": ["Measured at an unlisted temperature: a = 3.256 Å (Transactions of the Metallurgical Society of AIME 224, 1082, 1962; COD 1523972). The relaxed volume is 1.6% smaller."], "notes_on_the_results": {"notes": ["Relaxed ScCu: space group Pm-3m, 2 atoms in the primitive cell, 16.99 Å³ per atom, 5.30 g/cm³", "Neighbours: Sc has 8 Cu at 2.81 Å and 6 Sc at 3.24 Å. Cu has 8 Sc at 2.81 Å and 6 Cu at 3.24 Å.", "Formation energy: −0.275 eV per atom, from hcp Sc (space group P6_3/mmc, ferromagnetic in r²SCAN, unlike the real metal; the moments lower it by about 40 meV per atom) and fcc Cu (space group Fm-3m).", "Magnetism: no moments. No lower state came from starting with parallel spins.", "Band gap (r²SCAN): none, so it is a metal. The density of states at the Fermi level, averaged over about 0.1 eV, is 0.62 per eV per atom."]}, "run_times": {"this_calculation": ["ABINIT, r²SCAN single point, 3 runs (2 atoms, light settings): from 34 s (1,372 k-points) to 68 s (1,372 k-points, spin-polarised) on 16 vCPUs, summing to 2.7 min.", "The learned potential PET-OMat, finite-difference Hessian to precondition DFT's relaxation, 2 runs (2 atoms): 7 to 8 s each on 4 vCPUs (Intel Xeon).", "ABINIT, r²SCAN relaxation, 2 runs (2 atoms, 2 steps): 71 s (3,456 k-points) and 80 s (1,372 k-points) on 16 vCPUs (AMD EPYC).", "ABINIT, r²SCAN single point with band energies (2 atoms, 1,372 k-points, bands at 140 k-points): 36 s on 16 vCPUs (Intel Xeon).", "Together these used 95 vCPU-minutes."]}}